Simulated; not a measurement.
{"formula": "GaAlN2", "space_group": "Pmc2_1", "property": "point defect", "of": {"defect": "interstitial H"}, "method": {"name": "DD-RSH-CAM supercell at one k-point, with the atoms held where r²SCAN left them after a search in PBEsol, and corrected for its size", "program": "VASP 6.6.1, with our DFT code for the band gap and the permittivities, and pydefect 0.10.1 for the correction", "known_error": "Hydrogen's levels were 0.13 eV from measured ones on average in eight semiconductors, though in wide gaps it came out deep where a shallow state is also seen."}, "notes": ["Charges from +1 to −1 were calculated, in a supercell of 64 atoms whose images lie 9.8 Å apart. There, at one mean-value k-point, away from Γ, VASP relaxed twelve defect structures with PBEsol, and then, with r²SCAN, the best at each charge that the defect held. A relaxation stops, often at its first step in the second functional, once it is predicted to gain under 4 meV more in the first or 8 meV in the second, and that gain is counted. One that runs out of steps may have up to 50 meV left. The size correction (after Kumagai and Oba) uses a static permittivity of 8.6 to 9.7 by axis.", "VASP then ran DD-RSH-CAM on four of the defect's structures and on the perfect cell, with the atoms held. Those are the states that were stable in r²SCAN or might become so, and the hybrid hasn't tested any other charge. The valence-band top is the perfect cell's highest level, moved by r²SCAN's step from its k-point to the true top, and the gap of 5.0 eV is DD-RSH-CAM's by our DFT code. DD-RSH-CAM's share of exact exchange falls from 100% at short range to 21% at long range, which is the inverse of the crystal's electronic permittivity, and is half way between at 0.3 Å.", "Only its likeliest places were calculated, so a lower one may have been missed. Only the nearest neighbours are listed, so longer bonds may be left out.", "The remaining notes are on the crystal's structure and ground state.", "The gap in r²SCAN is typically 20 to 30% too narrow, by our tests."], "values": {"host_band_gap_eV": 5.02, "stable_charges": [1, -1], "transition_levels": [{"charges": "+1/-1", "above_valence_band_eV": 3.6, "below_conduction_band_eV": 1.43}]}, "structure": {"cell": {"a": 3.145, "b": 5.438, "c": 5.093}, "sites": [["Ga", "2a", 0, 0.1683, 0], ["Al", "2b", 0.5, 0.3342, 0.4995], ["N", "2a", 0, 0.1734, 0.385], ["N", "2b", 0.5, 0.3404, 0.8712]], "relaxed_in": "r²SCAN", "starting_structure": "an ordered model of a disordered alloy, made by putting other elements into a structure from the Materials Project or the Crystallography Open Database and relaxing it with the learned potential PET-OMat"}, "ground_state": {"method": "r²SCAN", "program": "our DFT code", "energy_above_hull_meV_per_atom": 3, "magnetic_order": "none"}, "notes_on_the_results": {"notes": ["As the Fermi level rises through the gap, the defect's charge goes from +1 to −1. (+1/−1) lies 3.60 eV above the valence-band top and 1.43 eV below the conduction-band bottom. It takes more than one electron at once (negative U), and there the charge 0 lies 0.81 eV higher.", "Counting from the valence-band top, the study from r²SCAN's energies, in HSE06's gap of 4.4 eV, has (+1/−1) at 3.05 eV. That puts (+1/−1) 1.33 eV below HSE06's conduction-band bottom.", "At a charge of +1, it has 1 N at 1.04 Å. At a charge of −1, it has 1 Al at 1.75 Å and 2 Ga at 1.81 Å."]}, "run_times": {"this_property": ["Our DFT code, r²SCAN DFPT permittivity and Born charges with their ground state (8 atoms, 108 k-points, further k-points of its own for the field's response): 13 s on 4 vCPUs (AMD EPYC).", "Our DFT code, RPA@r²SCAN dielectric matrix at one q-point with its ground state (8 atoms, 8 k-points, 782 empty bands, 150 eV screening cutoff): 16 s on 4 vCPUs (AMD EPYC).", "Our DFT code, DD-RSH-CAM single point (8 atoms, 72 k-points): 16 s on 16 vCPUs (AMD EPYC).", "Our DFT code, r²SCAN single point (8 atoms, 108 k-points): 5 s on 4 vCPUs (AMD EPYC).", "Our DFT code, HSE06 single point (8 atoms, 72 k-points): 9 s on 16 vCPUs (AMD EPYC).", "Our DFT code, r²SCAN single point with band energies (8 atoms, 250 k-points, bands at 4 k-points): 7 s on 4 vCPUs (AMD EPYC).", "Our DFT code, r²SCAN DFPT Γ-point phonons, permittivity and Born charges with their ground state (8 atoms, 108 k-points, further k-points of its own for the field's response): 10 s on 16 vCPUs (AMD EPYC).", "pydefect, finite-size charge corrections, 20 runs: 2 to 4 s each on 4 vCPUs (AMD EPYC), summing to 56 s.", "Its runs, timed or not, include those on the perfect crystal, and the semilocal search for the defect's structures."]}}